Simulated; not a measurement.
{"formula": "BiMnSnO6", "space_group": "Pc", "property": "magnetic ground state among collinear orders", "method": {"name": "r²SCAN+U (U = 1.7 eV on Mn)", "program": "dft", "known_error": "On oxides and halides with a U in our tests, it told rightly whether a magnet has a net moment or is an antiferromagnet in 158 of 184, missed measured ordered moments by 0.3 μB on average, and gave an order to 10 of 11 that really have none. Its competing phases and elements may have used one too. Put on one zero, their energies agreed within 0.13 meV per atom in nine of ten, but about one magnetic run in fifty ended in another state."}, "notes": ["The moments are spins alone, and a site's is that within a sphere whose radius is about 0.4 of its atom's shortest bond.", "A label such as O3 counts that element's sites, in the structure's order.", "The values with spin–orbit coupling rest on a further run, with no atom moved and the spins started along c. All the others leave it out.", "The ground state's two gaps alone don't show whether spin–orbit coupling has inverted the bands.", "With a U, an order of the d orbitals can distort a crystal far more than it really does."], "caution": "Some of these results are doubtful; see the notes after them.", "structure": {"cell": {"a": 4.759, "b": 4.764, "c": 10.564, "beta": 114.62}, "sites": [["Bi", "2a", 0, 0.2383, 0], ["Mn", "2a", 0.336, 0.2501, 0.3337], ["Sn", "2a", 0.6682, 0.2619, 0.6677], ["O", "2a", 0.0339, 0.4507, 0.8321], ["O", "2a", 0.3135, 0.078, 0.4947], ["O", "2a", 0.3673, 0.429, 0.1763], ["O", "2a", 0.6312, 0.0491, 0.8299], ["O", "2a", 0.6916, 0.4539, 0.5009], ["O", "2a", 0.9758, 0.0401, 0.1694]], "relaxed_in": "r²SCAN+U (U = 1.7 eV on Mn)", "starting_structure": "a calculated one from the Alexandria database"}, "values": {"magnetic_order": "antiferromagnetic", "kind_of_order_is_decided_in_this_method": false, "net_moment_μB_per_formula_unit": 0.0, "site_moments_μB": {"Mn": [3.34, -3.34], "O3": [0.04, -0.04]}, "with_spin_orbit": {"sizes_of_spin_moments_μB": {"Mn": 3.34}}, "without_it_on_the_same_k_points": {"sizes_of_spin_moments_μB": {"Mn": 3.34}}, "list_of_orders_from_another_structure_or_filling": [{"order": "spins opposed in half of the Mn–Mn pairs at 4.84 Å and half at 5.82 Å", "energy_meV_per_magnetic_atom": -35}, {"order": "spins opposed in all of the Mn–Mn pairs at 4.84 Å and half at 5.82 Å", "energy_meV_per_magnetic_atom": -21}, {"order": "the ground state's order (spins opposed in none of the Mn–Mn pairs at 4.84 Å and all at 5.82 Å)", "energy_meV_per_magnetic_atom": -12.7}, {"order": "spins opposed in none of the Mn–Mn pairs at 4.84 Å and half at 5.82 Å", "energy_meV_per_magnetic_atom": -6.6}, {"order": "parallel spins", "energy_meV_per_magnetic_atom": 0}]}, "ground_state": {"method": "r²SCAN+U", "program": "dft", "energy_above_hull_meV_per_atom": 108}, "notes_on_the_results": {"notes": ["By their coarse meshes of k-points, the list's energies can be several meV off.", "The crystal's relaxation began in space group P4_2nm with 18 atoms in the primitive cell, and didn't keep that symmetry.", "Spins are parallel out to 4.76 Å, and opposed in all of the Mn–Mn pairs at 5.79 Å and in all at 5.94 Å. The spins form alternating (001) layers, 4.8 Å apart.", "This is the lowest state found from seven collinear starts. The list's distances and energies, per Mn, are from rougher runs with fewer k-points, on the structure to which parallel spins first relaxed. With the two compared states relaxed and with the full k-points, this state lies 11.1 meV per Mn below parallel spins. The order that is lowest in the list ends 7.3 meV per Mn above this one.", "Parallel spins gain 63 meV per Mn by a distortion that changes the crystal's symmetry, to which an opposed order led, and the comparison allows for that.", "The list is from before parallel spins gained 63 meV per Mn, so its differences hold much of that gain, and aren't couplings of the spins.", "The electrons with a U may settle in several states, and this is the lowest that a search found in this cell. The orbitals with a U have less symmetry than the starting structure, and the atoms were free to follow.", "The crystal comes out as a metal with its U, which suits insulators: a U favours moments, and an order of charges or orbitals that would open a gap can be missed."]}}